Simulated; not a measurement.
{"material": "Zr2CuGe4", "space_group": "Cmcm (63)", "method": "Plane-wave PAW DFT in our DFT code, on a perfect, fully ordered crystal, which may really be disordered, or stable only at another pressure or temperature. The main method, r²SCAN, relaxed it at 0 K within its space group, and searched its primitive cell for a lower electronic or magnetic state. Its Fermi surface is in r²SCAN, PBEsol, LAK (the meta-GGA of Lebeda, Aschebrock and Kümmel), HSE06 and r²SCAN with spin–orbit coupling, all from that structure and any moments, with no further search. Spin–orbit coupling is left out unless it's named. The interpolated bands were cut into sheets at a row of energies, for a thermal mean at 295 K, and Chambers's formula was summed over the electrons' semiclassical orbits on them, without magnetic breakdown. Except in any section on phonons, the scattering isn't calculated. Every state is assumed to have either the same mean free path λ or the same relaxation time, whose size then cancels from the weak-field Hall coefficient. In r²SCAN, PBEsol, LAK, HSE06 and r²SCAN with spin–orbit coupling the sheets are the program's coarser ones, since the run with the usual ones failed. The Hall tensors for assumed scattering in r²SCAN, PBEsol, LAK, HSE06 and r²SCAN with spin–orbit coupling, at 295 K, and any bands' parts of them, come instead from further runs, in which our own code summed the weak-field limit of Chambers's formula over the sheets' triangles, with no orbits. Those sheets were cut at the usual accuracy, though in r²SCAN, PBEsol, LAK, HSE06 and r²SCAN with spin–orbit coupling without the program's optional refinement.", "definitions": "The Hall tensor R is that of E = (R B) × J, and is negative for electrons. Its mean is a third of its trace. The Hall density is 1/|eR|, from that mean, and counts the carriers only for a single round pocket. ρλ is the resistivity times an equal path, and its mean is that of the mean conductivity. The Hall mobility is the size of the mean R over the mean resistivity, so in an anisotropic metal it mixes directions. It's left out where the anisotropy is extreme, or puts it above the mobility for every choice of axes. The ballistic conductance is per area of the named plane. x lies along a, y in the plane of a and b, and z at right angles to both.", "tests": "Our tests, as shares of a Hall tensor's largest component (or of 0.5e-10 m³/C, if that is more), for assumed scattering: in the main method, finer meshes and sheets moved about 4,000 metals' tensors at 0 K by a median 0.3%, about one in 100 by over 10%, and the worst by 56%. Our own sum over the triangles stands in for the orbits where the usual sheets failed, where ρλ differs over tenfold between directions, or where the tensors at 0 and 295 K lie very far apart. In PBEsol, VASP with BoltzTraP2 repeated 131 cells of up to 8 atoms within a median 2.5% for equal paths and 5% for equal times, though a tenth were over about 20% off, and the worst 73%. The finer settings moved the mean transverse magnetoresistance at 100 T nm by a median 0.3% of itself and up to 20%, where it's over 0.001%. HSE06's k-mesh is twice as coarse as the others', and neither it nor the phonons' meshes were tested.", "lab_check": "Our Hall coefficients missed their lab check, which was fixed beforehand for equal paths. In 15 nonmagnetic compounds at room temperature, two of them silicides and none an aluminide, the main method's differed from the measured ones by a median 59%, with one sign wrong, and 5 of 14 elements' signs were wrong too. For equal times the compounds' differed by 57%, with no sign wrong. With the phonons' own scattering they differed by 39%, with no sign wrong, in the 14 that gave a value. Most of the measurements are of films or were read off figures, and three doubtful ones were left out. Other studies of three of our worst misses, which we looked for only afterwards, differ from those used by up to tenfold and lie nearer to ours, so these figures may overstate our errors up to twofold.", "doubts": ["Some of these results are doubtful; see the notes after them."], "with_the_phonons'_scattering": "Its phonons weren't calculated, so its stability is unchecked too.", "Hall_coefficient_at_295_K_for_assumed_scattering_1e-10_m3_C": {"r²SCAN": {"equal_mean_free_paths": {"field along a": 11.9, "field along b": 2.5, "field along c": 12.8, "mean": 9.08}, "equal_relaxation_times": {"field along a": 10.8, "field along b": 0.352, "field along c": 11.3, "mean": 7.5}}, "PBEsol": {"equal_mean_free_paths": {"field along a": 11.4, "field along b": 2.66, "field along c": 12.4, "mean": 8.83}, "equal_relaxation_times": {"field along a": 10.1, "field along b": 1.06, "field along c": 10.3, "mean": 7.17}}, "LAK": {"equal_mean_free_paths": {"field along a": 11.6, "field along b": 2.51, "field along c": 12.7, "mean": 8.92}, "equal_relaxation_times": {"field along a": 10.4, "field along b": 0.063, "field along c": 11.0, "mean": 7.16}}, "HSE06": {"equal_mean_free_paths": {"field along a": 11.0, "field along b": 2.45, "field along c": 12.3, "mean": 8.58}, "equal_relaxation_times": {"field along a": 10.0, "field along b": 1.28, "field along c": 10.2, "mean": 7.16}}, "r²SCAN with spin–orbit coupling": {"equal_mean_free_paths": {"field along a": 11.4, "field along b": 2.39, "field along c": 12.7, "mean": 8.81}, "equal_relaxation_times": {"field along a": 10.8, "field along b": -0.069, "field along c": 11.4, "mean": 7.35}}}, "its_mean_for_equal_paths": {"sign": "All 5 methods with a value have it positive, though they share that assumption.", "range_across_methods_1e-10_m3_C": 0.5, "as_percent_of_their_mean_size": 5.7}, "from_that_mean": {"r²SCAN": {"sign": "as of holes", "Hall_density_1e22_per_cm3": 0.687, "Hall_density_per_atom": 0.118, "Hall_mobility_for_each_nm_of_path_cm2_V_s": 3.93}, "PBEsol": {"sign": "as of holes", "Hall_density_1e22_per_cm3": 0.707, "Hall_density_per_atom": 0.122, "Hall_mobility_for_each_nm_of_path_cm2_V_s": 3.76}, "LAK": {"sign": "as of holes", "Hall_density_1e22_per_cm3": 0.7, "Hall_density_per_atom": 0.121, "Hall_mobility_for_each_nm_of_path_cm2_V_s": 3.83}, "HSE06": {"sign": "as of holes", "Hall_density_1e22_per_cm3": 0.727, "Hall_density_per_atom": 0.125, "Hall_mobility_for_each_nm_of_path_cm2_V_s": 3.71}, "r²SCAN with spin–orbit coupling": {"sign": "as of holes", "Hall_density_1e22_per_cm3": 0.708, "Hall_density_per_atom": 0.122, "Hall_mobility_for_each_nm_of_path_cm2_V_s": 3.76}}, "by_band_in_r²SCAN_for_equal_paths": {"about": "The bands near the Fermi level, upwards in energy, but for those with next to no part. Two that a screw axis sticks together on a face of the zone count as one.", "bands": [{"percent_of_the_conductivity": 21.0, "part_of_the_mean_Hall_coefficient_1e-10_m3_C": 4.46}, {"percent_of_the_conductivity": 79.0, "part_of_the_mean_Hall_coefficient_1e-10_m3_C": 4.62}]}, "magnetoresistance": {"about": "The rise of the resistivity in a field, in % and to no finer than 0.001, for equal paths. It depends only on the field times the path. A mean is over fields and currents along x, y and z. These values have no lab check.", "transverse_mean": {"r²SCAN": {"100 T nm": 3.4, "1000 T nm": 75.0}, "PBEsol": {"100 T nm": 3.5, "1000 T nm": 79.0}, "LAK": {"100 T nm": 3.4, "1000 T nm": 76.0}, "HSE06": {"100 T nm": 3.4, "1000 T nm": 75.0}, "r²SCAN with spin–orbit coupling": {"100 T nm": 3.4, "1000 T nm": 75.0}}, "longitudinal_mean": {"r²SCAN": {"100 T nm": 1.6, "1000 T nm": 20.0}, "PBEsol": {"100 T nm": 1.7, "1000 T nm": 21.0}, "LAK": {"100 T nm": 1.7, "1000 T nm": 20.0}, "HSE06": {"100 T nm": 1.7, "1000 T nm": 21.0}, "r²SCAN with spin–orbit coupling": {"100 T nm": 1.5, "1000 T nm": 20.0}}, "in_r²SCAN_at_100_T_nm": {"field along x": {"current along x": 1.4, "current along y": 4.7, "current along z": 1.7}, "field along y": {"current along x": 3.2, "current along y": 2.0, "current along z": 3.9}, "field along z": {"current along x": 2.1, "current along y": 4.9, "current along z": 1.4}}}, "Fermi_surface": {"r²SCAN": {"rho_lambda_1e-16_ohm_m2": {"along a": 17.4, "along b": 48.6, "along c": 19.3, "mean": 23.1}, "mean_speed_1e5_m_s": 5.9, "ballistic_conductance_1e15_S_m2": {"(001)": 0.371, "(100)": 0.396, "(010)": 0.178, "(110)": 0.395, "(101)": 0.349, "(011)": 0.37, "(111)": 0.349}}, "PBEsol": {"rho_lambda_1e-16_ohm_m2": {"along a": 17.7, "along b": 49.1, "along c": 19.6, "mean": 23.5}, "mean_speed_1e5_m_s": 5.55, "ballistic_conductance_1e15_S_m2": {"(001)": 0.367, "(100)": 0.389, "(010)": 0.177, "(110)": 0.388, "(101)": 0.342, "(011)": 0.366, "(111)": 0.342}}, "LAK": {"rho_lambda_1e-16_ohm_m2": {"along a": 17.4, "along b": 48.3, "along c": 19.7, "mean": 23.3}, "mean_speed_1e5_m_s": 5.95, "ballistic_conductance_1e15_S_m2": {"(001)": 0.365, "(100)": 0.395, "(010)": 0.179, "(110)": 0.394, "(101)": 0.345, "(011)": 0.365, "(111)": 0.345}}, "HSE06": {"rho_lambda_1e-16_ohm_m2": {"along a": 17.2, "along b": 49.4, "along c": 19.5, "mean": 23.1}, "mean_speed_1e5_m_s": 6.92, "ballistic_conductance_1e15_S_m2": {"(001)": 0.37, "(100)": 0.4, "(010)": 0.177, "(110)": 0.398, "(101)": 0.348, "(011)": 0.369, "(111)": 0.348}}, "r²SCAN with spin–orbit coupling": {"rho_lambda_1e-16_ohm_m2": {"along a": 17.5, "along b": 49.0, "along c": 19.7, "mean": 23.4}, "mean_speed_1e5_m_s": 5.82, "ballistic_conductance_1e15_S_m2": {"(001)": 0.365, "(100)": 0.392, "(010)": 0.176, "(110)": 0.39, "(101)": 0.344, "(011)": 0.364, "(111)": 0.344}}}, "at_0_K": {"Hall_coefficient_1e-10_m3_C": {"r²SCAN": {"equal_mean_free_paths": {"field along a": 12.1, "field along b": 2.62, "field along c": 12.1, "mean": 8.92}, "equal_relaxation_times": {"field along a": 10.9, "field along b": 0.221, "field along c": 10.9, "mean": 7.37}}}, "largest_change_of_a_component_with_finer_meshes_and_sheets_in_r²SCAN": {"equal_mean_free_paths": {"1e-10_m3_C": 0.066, "percent_of_the_largest_component": 0.5}, "equal_relaxation_times": {"1e-10_m3_C": 0.053, "percent_of_the_largest_component": 0.5}}}, "copper_calculated_likewise": {"Hall_coefficient_at_295_K_1e-10_m3_C": {"with_the_phonons'_scattering": {"r²SCAN": -0.399, "PBEsol": -0.389, "RPBE": -0.477}, "equal_mean_free_paths": {"r²SCAN": -0.357, "PBEsol": -0.358, "LAK": -0.35, "HSE06": -0.375}, "equal_relaxation_times": {"r²SCAN": -0.452, "PBEsol": -0.453, "LAK": -0.444, "HSE06": -0.472}}, "transverse_magnetoresistance_at_100_T_nm_percent": {"r²SCAN": 0.027, "PBEsol": 0.027, "LAK": 0.027, "HSE06": 0.028}}, "structure_in_r²SCAN": {"conventional_cell": {"lengths_A": [3.7954, 33.646, 3.7761], "angles_deg": [90.0, 90.0, 90.0]}, "primitive_vectors_A": [[1.8977, -16.823, 0.0], [1.8977, 16.823, 0.0], [0.0, 0.0, 3.7761]], "fractional_sites": [["Zr", 0.952, 0.048, 0.25], ["Zr", 0.048, 0.952, 0.75], ["Zr", 0.678, 0.322, 0.25], ["Zr", 0.322, 0.678, 0.75], ["Cu", 0.2501, 0.7499, 0.25], ["Cu", 0.7499, 0.2501, 0.75], ["Ge", 0.7964, 0.2036, 0.25], ["Ge", 0.2036, 0.7964, 0.75], ["Ge", 0.5263, 0.4737, 0.25], ["Ge", 0.4737, 0.5263, 0.75], ["Ge", 0.3867, 0.6133, 0.25], ["Ge", 0.6133, 0.3867, 0.75], ["Ge", 0.1136, 0.8864, 0.25], ["Ge", 0.8864, 0.1136, 0.75]]}, "notes_on_the_results": {"doubts": ["In HSE06 the program warned of a possible lower state, with a gap or unpaired spins, though true metals can get that warning too. None was searched for.", "In r²SCAN its ρλ differs 2.8-fold between directions, so a polycrystal's Hall coefficient can lie far from this mean."]}, "run_times": ["r²SCAN relaxation of the crystal, with a search for lower electronic states, in our DFT code (14 atoms): 1,371 s on 32 vCPUs (Intel Xeon).", "r²SCAN Fermi sheets at 295 K, with their orbits in a magnetic field, in our DFT code, in which at least one calculation stopped for want of memory: 330 s on 16 vCPUs (Intel Xeon).", "r²SCAN Fermi sheets at 295 K, with their orbits in a magnetic field, in our DFT code (14 atoms): 305 s on 16 vCPUs (Intel Xeon).", "r²SCAN Fermi sheets at 0 K, with their orbits in a magnetic field, in our DFT code, 2 runs (14 atoms): 179 to 398 s each on 16 vCPUs (AMD EPYC 9755, Intel Xeon).", "PBEsol Fermi sheets at 295 K, with their orbits in a magnetic field, in our DFT code, in which at least one calculation stopped for want of memory: 210 s on 16 vCPUs (AMD EPYC).", "PBEsol Fermi sheets at 295 K, with their orbits in a magnetic field, in our DFT code (14 atoms): 266 s on 16 vCPUs (Intel Xeon).", "LAK Fermi sheets at 295 K, with their orbits in a magnetic field, in our DFT code, in which at least one calculation stopped for want of memory: 195 s on 16 vCPUs (AMD EPYC).", "LAK Fermi sheets at 295 K, with their orbits in a magnetic field, in our DFT code (14 atoms): 90 s on 16 vCPUs (AMD EPYC 9R45).", "HSE06 Fermi sheets at 295 K, with their orbits in a magnetic field, in our DFT code, in which at least one calculation stopped for want of memory: 534 s on 16 vCPUs (AMD EPYC).", "HSE06 Fermi sheets at 295 K, with their orbits in a magnetic field, in our DFT code (14 atoms): 208 s on 16 vCPUs (AMD EPYC).", "r²SCAN with spin–orbit coupling Fermi sheets at 295 K, with their orbits in a magnetic field, in our DFT code, in which at least one calculation stopped for want of memory, 2 runs: 299 to 319 s each on 16 vCPUs (AMD EPYC 9755, Intel Xeon).", "r²SCAN with spin–orbit coupling Fermi sheets at 295 K, with their orbits in a magnetic field, in our DFT code (14 atoms): 206 s on 32 vCPUs (Intel Xeon).", "r²SCAN Fermi sheets at 295 K, for the sum over their triangles, in our DFT code (14 atoms): 175 s on 16 vCPUs (Intel Xeon).", "PBEsol Fermi sheets at 295 K, for the sum over their triangles, in our DFT code (14 atoms): 153 s on 16 vCPUs (Intel Xeon).", "LAK Fermi sheets at 295 K, for the sum over their triangles, in our DFT code (14 atoms): 114 s on 16 vCPUs (AMD EPYC).", "HSE06 Fermi sheets at 295 K, for the sum over their triangles, in our DFT code (14 atoms): 545 s on 16 vCPUs (Intel Xeon).", "r²SCAN with spin–orbit coupling Fermi sheets at 295 K, for the sum over their triangles, in our DFT code, in which at least one calculation stopped for want of memory: 293 s on 16 vCPUs (Intel Xeon).", "r²SCAN with spin–orbit coupling Fermi sheets at 295 K, for the sum over their triangles, in our DFT code (14 atoms): 325 s on 32 vCPUs (Intel Xeon)."]}